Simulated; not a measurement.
{"material": "amorphous Ta₀.₇Ti₀.₃O₂.₃₅ on 4H-SiC", "family": "amorphous insulators on GaN and silicon carbide", "design": {"channel": "4H-SiC", "host": "Ta", "guest": "Ti", "share": 0.3, "nitrogen": 0}, "what": "one cell of amorphous Ta₀.₇Ti₀.₃O₂.₃₅", "formula": "Ta20Ti9O68", "method": "Quenched from the melt with the learned potential PET-MAD, which also gave the vibrations, and relaxed with its cell in r²SCAN (our DFT code). The gap with vibrations is from one snapshot, so its difference from the gap at rest is noisy. A gap is at Γ. It passes over one filled level for every 20 anions, and up to as many empty ones that are spread over fewer than ten atoms. The optical permittivity is from r²SCAN in VASP.", "check_against_measurements": {"summary": "Barriers for holes were compared with 18 photoemission values from three groups, mostly of simple oxides on GaN. A change of insulator within one group's values was 0.63 eV off, against 1.03 eV for predicting no change, but among the metal oxides alone it was hardly better than predicting no change. Barriers for electrons failed the same check (1.6 eV off, no better than no change), and oxynitrides, the interface's own dipole and the other properties are unchecked.", "properties": {"barrier for holes": {"bar": "missed, with an error in a change of 0.63 eV, where 0.5 was allowed and predicting no change gives 1.03", "least_change_taken_as_resolved": "0.65 eV"}}, "failed": {"barrier for electrons": "an error in a change of 1.63 eV, against a bar of 0.50 and 1.60 for predicting no change"}}, "known_limit": "Against 12 measured cases on GaN and SiC, ten of this method's conduction edges were within about 0.8 eV, as often high as low. MgO's was about 3 eV too low, and that of an oxide of Al and Ti 1.5 eV too high. So a change in the barrier for electrons between insulators was no better than predicting none.", "caveats": ["By our own rule, a cell is partly crystallised if its cations' strongest Bragg peak is over half a perfect crystal's. Glassy ones have 0.15 to 0.4 of it, and some lie between.", "The hybrid's gaps of these glasses can miss those of real films by about 2 eV either way. Silica's is 9.9 eV against a measured 8.9 (Afanas'ev and Stesmans, 2000), and MgO's barriers on GaN are 2.3 eV for holes and 0.1 for electrons, against a measured 1.2 and 2.8 (Supardan and colleagues, 2019)."], "quench_ps": 14.7, "partly_crystallised": false, "density_g_cm3": 6.3, "optical_permittivity_zz": 4.389, "gap_ev": {"r2scan": 3.639, "hse06": 4.794, "dielectric_dependent_pbe0": 5.353, "dielectric_dependent_pbe0_with_vibrations": 4.743}, "cations": {"Ta": {"anions_around": 5.65, "median_bond_angstrom": 1.951}, "Ti": {"anions_around": 5.333, "median_bond_angstrom": 1.941}}, "largest_force_left_ev_angstrom": 0.058, "structure_from_learned_potential": {"lattice_angstrom": [[11.045, 0.0, 0.0], [0.0, 11.045, 0.0], [0.0, 0.0, 11.045]], "sites_fractional": [["Ta", 0.7056, 0.822, 0.9436], ["O", 0.2372, 0.02, 0.5032], ["Ta", 0.7045, 0.3666, 0.4162], ["O", 0.9172, 0.6562, 0.4429], ["O", 0.0998, 0.5988, 0.2014], ["O", 0.7203, 0.6623, 0.9833], ["Ta", 0.3671, 0.0397, 0.6095], ["Ta", 0.5887, 0.8903, 0.4556], ["Ta", 0.0877, 0.7875, 0.7322], ["Ta", 0.942, 0.5897, 0.5963], ["Ta", 0.3081, 0.6974, 0.4941], ["Ti", 0.2103, 0.5286, 0.3052], ["Ti", 0.2323, 0.2799, 0.698], ["O", 0.9965, 0.0549, 0.9648], ["O", 0.2138, 0.0252, 0.0451], ["O", 0.3025, 0.2984, 0.0285], ["O", 0.8413, 0.8964, 0.0257], ["O", 0.171, 0.5948, 0.4482], ["Ta", 0.9249, 0.2827, 0.6489], ["O", 0.0843, 0.8104, 0.1025], ["O", 0.0387, 0.12, 0.3895], ["O", 0.2394, 0.1697, 0.2121], ["O", 0.9708, 0.4274, 0.5553], ["O", 0.7866, 0.9079, 0.8107], ["O", 0.0847, 0.2336, 0.6232], ["O", 0.3865, 0.7732, 0.044], ["Ta", 0.0941, 0.2283, 0.2486], ["O", 0.5772, 0.5846, 0.7548], ["O", 0.687, 0.4102, 0.074], ["Ti", 0.1058, 0.9189, 0.9856], ["O", 0.8624, 0.1191, 0.6691], ["O", 0.613, 0.4875, 0.5119], ["O", 0.807, 0.233, 0.376], ["O", 0.725, 0.7931, 0.403], ["O", 0.3769, 0.5652, 0.5806], ["Ta", 0.3522, 0.1346, 0.0521], ["O", 0.941, 0.1415, 0.1954], ["O", 0.4914, 0.3908, 0.6743], ["O", 0.4343, 0.4939, 0.9318], ["O", 0.8025, 0.5528, 0.6795], ["Ti", 0.2983, 0.4614, 0.0111], ["O", 0.4493, 0.0901, 0.1866], ["O", 0.8883, 0.9661, 0.474], ["O", 0.5188, 0.8602, 0.2866], ["Ta", 0.0106, 0.2288, 0.936], ["O", 0.6998, 0.1105, 0.1213], ["O", 0.9409, 0.3325, 0.8081], ["Ta", 0.3924, 0.8475, 0.8789], ["O", 0.7541, 0.4762, 0.294], ["O", 0.677, 0.3494, 0.8247], ["O", 0.2082, 0.792, 0.5928], ["O", 0.3436, 0.6897, 0.8001], ["O", 0.0212, 0.7582, 0.8923], ["O", 0.7609, 0.3314, 0.5831], ["O", 0.0417, 0.9515, 0.6558], ["O", 0.3326, 0.5462, 0.1502], ["O", 0.082, 0.6191, 0.6956], ["Ta", 0.8833, 0.7946, 0.3407], ["O", 0.6908, 0.9176, 0.5951], ["O", 0.4609, 0.7891, 0.5078], ["O", 0.5504, 0.2987, 0.3987], ["O", 0.8476, 0.6991, 0.207], ["Ta", 0.6694, 0.2763, 0.9737], ["O", 0.5829, 0.631, 0.178], ["Ti", 0.0778, 0.9748, 0.4824], ["Ti", 0.6565, 0.4586, 0.6877], ["O", 0.1274, 0.3792, 0.3131], ["O", 0.6691, 0.0284, 0.3524], ["Ta", 0.041, 0.642, 0.0482], ["O", 0.3925, 0.9138, 0.7105], ["O", 0.5162, 0.2115, 0.9868], ["Ta", 0.5881, 0.9979, 0.2023], ["O", 0.6136, 0.8902, 0.071], ["Ta", 0.411, 0.5366, 0.7648], ["O", 0.3118, 0.2997, 0.5421], ["Ta", 0.4393, 0.4003, 0.4964], ["O", 0.8524, 0.9462, 0.2414], ["O", 0.3469, 0.1615, 0.7239], ["Ta", 0.742, 0.5663, 0.1389], ["O", 0.0599, 0.2957, 0.0818], ["O", 0.0555, 0.8525, 0.38], ["O", 0.3649, 0.4711, 0.3649], ["O", 0.8271, 0.1943, 0.9651], ["O", 0.1493, 0.2184, 0.8487], ["O", 0.9214, 0.7745, 0.6582], ["Ti", 0.8528, 0.0477, 0.0813], ["O", 0.3266, 0.7083, 0.3192], ["O", 0.2686, 0.4235, 0.7675], ["O", 0.5579, 0.8217, 0.8526], ["Ti", 0.4277, 0.6922, 0.181], ["Ti", 0.864, 0.0812, 0.3475], ["Ta", 0.8457, 0.9455, 0.6589], ["O", 0.1574, 0.5478, 0.9698], ["O", 0.9029, 0.5433, 0.0523], ["O", 0.4066, 0.009, 0.9409], ["O", 0.501, 0.0398, 0.5101], ["O", 0.2032, 0.8792, 0.8483]]}, "structure_after_r2scan": {"lattice_angstrom": [[11.117, -0.254, 0.069], [-0.254, 10.789, 0.106], [0.069, 0.106, 11.298]], "sites_fractional": [["Ta", 0.7063, 0.8176, 0.9441], ["O", 0.2421, 0.9926, 0.4584], ["Ta", 0.719, 0.3817, 0.4426], ["O", 0.9012, 0.6647, 0.4484], ["O", 0.0894, 0.6043, 0.197], ["O", 0.723, 0.6582, 0.9921], ["Ta", 0.357, 0.9841, 0.5855], ["Ta", 0.5924, 0.9012, 0.452], ["Ta", 0.1012, 0.7892, 0.7199], ["Ta", 0.9366, 0.59, 0.5946], ["Ta", 0.3165, 0.6803, 0.4834], ["Ti", 0.1999, 0.5547, 0.2916], ["Ti", 0.2261, 0.268, 0.6765], ["O", 0.0046, 0.0665, 0.983], ["O", 0.2165, 0.006, 0.0431], ["O", 0.3014, 0.2861, 0.013], ["O", 0.8383, 0.9079, 0.0203], ["O", 0.1657, 0.5994, 0.449], ["Ta", 0.9118, 0.2794, 0.6441], ["O", 0.07, 0.8074, 0.0901], ["O", 0.0429, 0.1246, 0.3758], ["O", 0.233, 0.1649, 0.1981], ["O", 0.9264, 0.4277, 0.5296], ["O", 0.791, 0.889, 0.8026], ["O", 0.078, 0.2602, 0.6052], ["O", 0.3886, 0.7656, 0.0544], ["Ta", 0.0967, 0.2377, 0.2348], ["O", 0.5761, 0.5812, 0.7738], ["O", 0.6855, 0.4014, 0.0918], ["Ti", 0.1005, 0.9191, 0.9755], ["O", 0.873, 0.107, 0.6715], ["O", 0.6404, 0.5052, 0.5319], ["O", 0.8134, 0.2303, 0.4223], ["O", 0.7169, 0.7973, 0.3978], ["O", 0.3859, 0.5775, 0.6042], ["Ta", 0.3524, 0.127, 0.0544], ["O", 0.9249, 0.1764, 0.2037], ["O", 0.4984, 0.3902, 0.6786], ["O", 0.4214, 0.495, 0.9451], ["O", 0.8116, 0.5508, 0.6989], ["Ti", 0.2912, 0.4538, 0.0279], ["O", 0.4429, 0.0769, 0.1889], ["O", 0.888, 0.9657, 0.469], ["O", 0.519, 0.8499, 0.2849], ["Ta", 0.0153, 0.2384, 0.9281], ["O", 0.6989, 0.1138, 0.1158], ["O", 0.9408, 0.3331, 0.7955], ["Ta", 0.3929, 0.8442, 0.8784], ["O", 0.7613, 0.4739, 0.3026], ["O", 0.6773, 0.3522, 0.8468], ["O", 0.2347, 0.7947, 0.6016], ["O", 0.3348, 0.6817, 0.8161], ["O", 0.0248, 0.7434, 0.8815], ["O", 0.7424, 0.3192, 0.6166], ["O", 0.0565, 0.9481, 0.637], ["O", 0.328, 0.5342, 0.1684], ["O", 0.0823, 0.6157, 0.6807], ["Ta", 0.877, 0.7992, 0.3388], ["O", 0.6897, 0.9137, 0.592], ["O", 0.4452, 0.8128, 0.5011], ["O", 0.5617, 0.3208, 0.4145], ["O", 0.8425, 0.7017, 0.2091], ["Ta", 0.6732, 0.2698, 0.9913], ["O", 0.5839, 0.6229, 0.1835], ["Ti", 0.0818, 0.9757, 0.4633], ["Ti", 0.6617, 0.4573, 0.7129], ["O", 0.1466, 0.3846, 0.3016], ["O", 0.6635, 0.0335, 0.3439], ["Ta", 0.0374, 0.6381, 0.0325], ["O", 0.4148, 0.9088, 0.7227], ["O", 0.5162, 0.2096, 0.0013], ["Ta", 0.5829, 0.9921, 0.1965], ["O", 0.6157, 0.8861, 0.0721], ["Ta", 0.4075, 0.5316, 0.777], ["O", 0.3161, 0.3255, 0.5348], ["Ta", 0.4552, 0.4207, 0.5115], ["O", 0.8544, 0.9587, 0.2398], ["O", 0.303, 0.1198, 0.6667], ["Ta", 0.7383, 0.564, 0.1501], ["O", 0.0725, 0.3073, 0.0698], ["O", 0.0489, 0.8515, 0.3655], ["O", 0.3983, 0.5383, 0.3988], ["O", 0.8364, 0.2005, 0.9684], ["O", 0.1408, 0.2099, 0.8304], ["O", 0.9279, 0.7715, 0.6535], ["Ti", 0.8558, 0.0559, 0.0872], ["O", 0.3109, 0.7179, 0.3089], ["O", 0.2781, 0.4057, 0.7608], ["O", 0.5567, 0.812, 0.8669], ["Ti", 0.4311, 0.695, 0.188], ["Ti", 0.8679, 0.0962, 0.351], ["Ta", 0.8468, 0.9324, 0.651], ["O", 0.1589, 0.54, 0.974], ["O", 0.8998, 0.5389, 0.055], ["O", 0.4075, 0.0067, 0.9432], ["O", 0.4981, 0.0428, 0.5112], ["O", 0.2028, 0.8812, 0.8401]]}, "run_times": ["r²SCAN and HSE06 on the channel's crystal in our DFT code (8 atoms): 8 s on 16 vCPUs (Intel Xeon).", "melt, quench and vibrations of the glass with PET-MAD, 6 runs (97 atoms): 1,392 to 2,177 s each on 4 vCPUs (AMD EPYC).", "r²SCAN relaxation of the glass in our DFT code, 6 runs (97 atoms): 193 to 1,051 s each on 16 vCPUs (AMD EPYC, Intel Xeon).", "levels of the glass in our DFT code, once with HSE06 and twice with dielectric-dependent PBE0, 6 runs (97 atoms): 262 to 552 s each on 16 vCPUs (AMD EPYC, Intel Xeon).", "melt and quench of the insulator on the channel with PET-MAD, 10 runs (274 atoms): 732 to 4,322 s each on 16 vCPUs (AMD EPYC, Intel Xeon).", "r²SCAN relaxation of the stack in our DFT code, 10 runs (370 atoms): 212 to 464 s each on 16 vCPUs (AMD EPYC)."]}